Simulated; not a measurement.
{"formula": "Sr6Co3ScO12", "space_group": "P1", "property": "a calculation that gave no result", "of": {"calculation": "the dielectric response"}, "method": {"name": "the dielectric response, for the crystal as relaxed in r²SCAN+U (U = 2.3 eV on Co)", "program": "dft"}, "notes": ["Perturbation theory here doesn't take r²SCAN+U with spin. So this calculation moves atoms for the vibrations and the Born charges, and takes the electronic permittivity from HSE06, or failing that from PBEsol. It also repeats the whole in PBEsol, for comparison.", "The remaining notes are on the crystal's structure and ground state.", "In our tests on oxides, the gap in r²SCAN with a U missed measured ones by 0.5 eV on average, and was about as often too wide as too narrow.", "r²SCAN+U can choose the wrong magnetic order, or give one to a crystal that really has none.", "With a U, an order of the d orbitals can distort a crystal far more than it really does."], "caution": "The crystal's structure or ground state is in some doubt; see the notes after the results.", "structure": {"cell": {"a": 6.563, "b": 6.576, "c": 6.587, "alpha": 93.36, "beta": 93.43, "gamma": 93.48}, "sites": [["Sr", "1a", 0, 0, 0], ["Sr", "1a", 0.1294, 0.8692, 0.5035], ["Sr", "1a", 0.3663, 0.3647, 0.266], ["Sr", "1a", 0.4982, 0.2353, 0.7648], ["Sr", "1a", 0.6316, 0.7346, 0.6346], ["Sr", "1a", 0.8701, 0.4957, 0.1319], ["Co", "1a", 0.2476, 0.6141, 0.8838], ["Co", "1a", 0.752, 0.1164, 0.3846], ["Co", "1a", 0.9969, 0.3717, 0.6306], ["Sc", "1a", 0.4996, 0.8657, 0.134], ["O", "1a", 0.0316, 0.2066, 0.3488], ["O", "1a", 0.1568, 0.3349, 0.9172], ["O", "1a", 0.2143, 0.7084, 0.1668], ["O", "1a", 0.2752, 0.5183, 0.6035], ["O", "1a", 0.3427, 0.8975, 0.8473], ["O", "1a", 0.4678, 0.0234, 0.4205], ["O", "1a", 0.5319, 0.5798, 0.9759], ["O", "1a", 0.6564, 0.1519, 0.1018], ["O", "1a", 0.7224, 0.3972, 0.4798], ["O", "1a", 0.7849, 0.8328, 0.2919], ["O", "1a", 0.8452, 0.0866, 0.6641], ["O", "1a", 0.9672, 0.6483, 0.7919]], "relaxed_in": "r²SCAN+U (U = 2.3 eV on Co)", "starting_structure": "a guess, made by putting other elements into another crystal's structure, and relaxing or resizing it with learned potentials"}, "ground_state": {"method": "r²SCAN+U", "program": "dft", "energy_above_hull_meV_per_atom": 1, "magnetic_order": "antiferromagnetic", "kind_of_order_is_decided_in_this_method": false}, "notes_on_the_results": {"notes": ["It was stopped before it finished.", "The remaining notes are on the crystal's structure and ground state.", "The crystal's structure is within 0.1 Å of space group R32.", "The crystal's relaxation began in space group R32 with 22 atoms in the primitive cell, and didn't keep that symmetry."]}, "run_times": {"this_calculation": ["r²SCAN+U finite-difference Γ-point phonons with their ground state, unfinished (44 atoms, 32 k-points, spin-polarised): 6.3 h on 16 vCPUs (Intel Xeon)."]}}